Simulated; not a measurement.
{"formula": "CaNb2O6", "space_group": "C2/m", "property": "phonon spectrum", "method": {"name": "harmonic phonons by finite displacements in r²SCAN", "program": "The DFT code for the forces and phonopy 4.13 for the interpolation, with our own scripts for the force constants and sums", "known_error": "In our tests of r²SCAN on insulators without moments, the highest optical frequency at Γ, without any longitudinal shift, was typically 1.3% from the measured one (91 crystals) and the entropy at 298 K 1.2% (62), with nine in ten within about 6 and 4%, but one soft polar mode was 30% too low."}, "notes": ["The force constants are from frozen waves at 12 distinct wavevectors, on a superlattice that is at least 14 Å across.", "The LO–TO splitting is from Born charges and ε∞ found by perturbation theory with r²SCAN.", "The optical frequencies at Γ are without the shift of the longitudinal modes.", "The sums over the modes are given whether or not the crystal survives to each temperature, and leave out anharmonicity and thermal expansion.", "An instability between the calculated wavevectors could be missed, as could a weak one to a uniform strain.", "The Debye temperature is that of a Debye spectrum with the same mean frequency, and can lie far from the usual one, which rests on the sound waves.", "The dispersion's lines are in the reciprocal axes of the conventional cell, and run from Γ up to the wave that doubles the primitive cell. A point with * is interpolated, which is least sure for the lowest branches, and can make a real mode imaginary. At ζ = 0 the longitudinal modes have their shift for that direction.", "Wavevectors q are in the reciprocal axes of the conventional cell.", "The remaining notes are on the crystal's structure and ground state.", "In a wide-gap oxide of Ti, V, Nb, Ta, Mo or W, the gap in r²SCAN is typically 0 to 15% below the measured edge of absorption, by our tests."], "values": {"has_imaginary_modes": false, "highest_frequency_cm-1": 898, "optical_frequencies_at_gamma_cm-1": [145, 146, 160, 160, 205, 206, 215, 243, 256, 263, 286, 301, 303, 313, 379, 458, 487, 489, 516, 664, 697, 743, 809, 862], "highest_longitudinal_frequency_at_gamma_cm-1": 898, "frequencies_at_zone_boundary_cm-1": {"q = (0, 0, 1/2)": [64, 82, 89, 122, 124, 155, 164, 207, 225, 236, 257, 259, 282, 287, 298, 300, 301, 380, 459, 487, 516, 548, 664, 722, 741, 869, 888], "q = (1, 0, 1/2)": [71, 87, 120, 128, 134, 141, 167, 198, 207, 231, 243, 257, 274, 280, 294, 308, 330, 398, 469, 472, 515, 516, 663, 752, 805, 829, 871], "q = (1, 0, 0)": [74, 88, 89, 124, 143, 156, 172, 198, 199, 206, 238, 258, 287, 290, 294, 305, 321, 438, 466, 479, 479, 515, 663, 730, 772, 867, 883], "q = (1/2, 1/2, 1/2)": [85, 126, 151, 159, 172, 172, 194, 211, 218, 236, 244, 253, 289, 324, 365, 369, 381, 396, 403, 428, 459, 682, 712, 721, 760, 863, 864], "q = (1/2, 1/2, 0)": [88, 116, 135, 152, 176, 179, 192, 194, 227, 241, 248, 271, 279, 324, 357, 383, 385, 393, 405, 417, 458, 668, 704, 756, 757, 858, 864]}, "dispersion_cm-1": {"(ζ, 0, 0)": {"ζ = 0": [0, 0, 0, 145, 146, 160, 170, 205, 215, 240, 251, 256, 263, 301, 303, 313, 370, 384, 458, 487, 489, 516, 664, 743, 806, 862, 888], "ζ = 1/2*": [47, 74, 108, 131, 135, 147, 169, 207, 208, 220, 245, 256, 278, 295, 295, 305, 349, 416, 463, 472, 484, 523, 662, 745, 789, 863, 889], "ζ = 1": [74, 88, 89, 124, 143, 156, 172, 198, 199, 206, 238, 258, 287, 290, 294, 305, 321, 438, 466, 479, 479, 515, 663, 730, 772, 867, 883]}, "(0, ζ, 0)": {"ζ = 0": [0, 0, 0, 145, 147, 160, 160, 205, 206, 215, 243, 263, 279, 286, 303, 313, 357, 379, 458, 487, 489, 664, 697, 743, 807, 809, 862], "ζ = 1/2*": [92, 115, 138, 147, 173, 181, 187, 193, 239, 241, 245, 269, 286, 316, 361, 378, 382, 391, 411, 412, 459, 668, 718, 723, 768, 862, 863], "ζ = 1": [74, 88, 89, 124, 143, 156, 172, 198, 199, 206, 238, 258, 287, 290, 294, 305, 321, 438, 466, 479, 479, 515, 663, 730, 772, 867, 883]}, "(0, 0, ζ)": {"ζ = 0": [0, 0, 0, 145, 146, 160, 178, 205, 206, 215, 256, 263, 264, 299, 301, 303, 313, 394, 458, 487, 516, 547, 664, 723, 743, 862, 892], "ζ = 1/4*": [42, 50, 65, 132, 148, 152, 166, 206, 216, 224, 257, 260, 273, 295, 300, 302, 307, 387, 458, 487, 516, 548, 664, 723, 742, 865, 891], "ζ = 1/2": [64, 82, 89, 122, 124, 155, 164, 207, 225, 236, 257, 259, 282, 287, 298, 300, 301, 380, 459, 487, 516, 548, 664, 722, 741, 869, 888]}}, "density_of_states": {"bin_width_cm-1": 50, "percent_of_modes": [0, 6, 8, 12, 14, 10, 7, 9, 4, 7, 1, 1, 1, 4, 5, 4, 1, 7]}, "mean_frequency_cm-1": 371, "mean_frequency_by_element_cm-1": {"Ca": 196, "Nb": 264, "O": 436}, "debye_temperature_of_the_mean_frequency_K": 712, "widest_gap_cm-1": 0, "zero_point_energy_meV_per_atom": 69.0, "vibrational_free_energy_meV_per_atom": {"50 K": 69, "100 K": 67, "200 K": 59, "298 K": 42, "600 K": -43, "1000 K": -212}, "vibrational_entropy_J_per_K_mol_atoms": {"50 K": 1.1, "100 K": 4.6, "200 K": 12.6, "298 K": 19.4, "600 K": 34.1, "1000 K": 46.2}, "isochoric_heat_capacity_J_per_K_mol_atoms": {"50 K": 2.6, "100 K": 8.0, "200 K": 15.1, "298 K": 18.8, "600 K": 22.9, "1000 K": 24.2}, "isochoric_specific_heat_at_298_K_J_per_g_K": 0.526, "mean_on_site_force_constant_N_per_m": {"Ca": 107, "Nb": 589, "O": 232}, "rms_displacement_along_one_axis_at_298_K_Å": {"Ca": 0.093, "Nb": 0.065, "O": 0.092}, "rms_displacement_along_one_axis_at_0_K_Å": {"Ca": 0.051, "Nb": 0.033, "O": 0.059}, "rms_displacement_by_axis_at_298_K_Å": {"Ca": {"a": 0.105, "b": 0.085, "c": 0.08}, "Nb": {"a": 0.066, "b": 0.059, "c": 0.07}, "O": {"a": 0.091, "b": 0.093, "c": 0.093}}}, "measured": ["Measured on CaNb2O6 (Pbcn): heat capacity 171.8 J/(mol K) (298.15 K).", "Measured on CaNb2O6 (Pbcn): heat capacity 19.09 J/(K·mol of atoms) (298.15 K).", "Measured on CaNb2O6 (Pbcn): highest zone-centre phonon 904 cm⁻¹ (powder, FT-Raman at room temperature).", "Measured on CaNb2O6 (Pbcn): standard entropy 167.3 J/(mol K), or 18.59 J/(K·mol of atoms) (298.15 K, relaxation calorimetry).", "Measured on CaNb2O6 (Pbcn): standard entropy 167.3 J/(mol K) (298.15 K, low-temperature heat capacity)."], "structure": {"cell": {"a": 9.99, "b": 3.816, "c": 7.229, "beta": 115.86}, "sites": [["Ca", "2a", 0, 0, 0], ["Nb", "4i", 0.1799, 0, 0.6305], ["O", "4i", 0.0182, 0, 0.6888], ["O", "4i", 0.2994, 0, 0.432], ["O", "4i", 0.3377, 0, 0.8804]], "relaxed_in": "r²SCAN", "starting_structure": "a calculated one from the Alexandria database"}, "ground_state": {"method": "r²SCAN", "program": "dft", "energy_above_hull_meV_per_atom": 16, "magnetic_order": "none"}, "notes_on_the_results": {"notes": ["The zone's boundary is listed only where a wave doubles the cell. The softest mode there has 77% of its kinetic energy on Nb and 23% on O, and moves the atoms mostly along b. Nb moves furthest.", "The spectrum has no gap wider than 6 cm⁻¹.", "The remaining notes are on the crystal's structure and ground state.", "The crystal lies 16 meV per atom above another structure of this formula, a measured one (COD 9000191) in space group Pbcn."]}, "run_times": {"this_property": ["r²SCAN single point, 81 runs: from 11 s (9 atoms, 96 k-points) to 28 s (18 atoms, 48 k-points) on 4 vCPUs (AMD EPYC), summing to 27 min.", "r²SCAN single point, 66 runs: from 8 s (27 atoms, 32 k-points) to 31 s (54 atoms, 16 k-points) on 16 vCPUs (AMD EPYC), summing to 22 min.", "r²SCAN DFPT permittivity and Born charges with their ground state (9 atoms, 72 k-points, further k-points of its own for the field's response): 7 s on 16 vCPUs (AMD EPYC).", "phonopy, phonon spectrum and thermal properties from given force constants (9 atoms): 5 s on 4 vCPUs (AMD EPYC).", "phonopy, phonon density of states from given force constants (9 atoms): 3 s on 4 vCPUs (AMD EPYC).", "phonopy, phonon dispersion from given force constants (9 atoms): 2 s on 4 vCPUs (AMD EPYC).", "Together these used 7.8 vCPU-hours."]}}